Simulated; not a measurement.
{"formula": "Hg2IrF8", "space_group": "C2/m", "property": "magnetic ground state among collinear orders", "method": {"name": "r²SCAN", "program": "The DFT code, and the DFT code for spin–orbit coupling, in r²SCAN's locally collinear form", "known_error": "On insulators without a U in our tests, it told rightly whether a magnet has a net moment or is an antiferromagnet in 124 of 135, missed measured ordered moments by 0.4 μB on average, and gave an order to 9 of 22 that really have none. Its competing phases and elements may have used any of our builds. Put on one zero, their energies agreed within 0.13 meV per atom in nine of ten, but about one magnetic run in fifty ended in another state."}, "notes": ["The moments are spins alone, and a site's is that within a sphere whose radius is about 0.4 of its atom's shortest bond. That holds only a third to three quarters of a 4d or 5d ion's spin.", "A label such as F1 counts that element's sites, in the structure's order.", "The values with spin–orbit coupling rest on a further run, with no atom moved and the spins started along c. All the others leave it out.", "The magnetic orders were compared without spin–orbit coupling, which is strong on Ir, and can change which is lowest."], "caution": "Some of these results are doubtful; see the notes after them.", "structure": {"cell": {"a": 9.57, "b": 7.445, "c": 4.633, "beta": 109.65}, "sites": [["Hg", "4i", 0.3431, 0, 0.6385], ["Ir", "2a", 0, 0, 0], ["F", "4i", 0.121, 0, 0.7455], ["F", "4i", 0.41, 0, 0.1897], ["F", "8j", 0.1398, 0.1737, 0.2583]], "relaxed_in": "r²SCAN", "starting_structure": "a calculated one from the Alexandria database"}, "values": {"magnetic_order": "ferromagnetic", "kind_of_order_is_decided_in_this_method": false, "net_moment_μB_per_formula_unit": 1.0, "magnetisation_T": 0.075, "site_moments_μB": {"Ir": 0.5, "F1": 0.07}, "with_spin_orbit": {"sizes_of_spin_moments_μB": {"Ir": 0.07}, "net_spin_moment_μB_per_formula_unit": 0.14}, "without_it_on_the_same_k_points": {"sizes_of_spin_moments_μB": {"Ir": 0.5}, "net_spin_moment_μB_per_formula_unit": 1.0}, "list_of_orders": [{"order": "parallel spins", "energy_meV_per_magnetic_atom": 0}, {"order": "spins opposed in none of the Ir–Ir pairs at 4.63 Å and half at 6.06 Å", "energy_meV_per_magnetic_atom": 0.1}, {"order": "spins opposed in none of the Ir–Ir pairs at 4.63 Å and all at 6.06 Å", "energy_meV_per_magnetic_atom": 0.3}, {"order": "spins opposed in all of the Ir–Ir pairs at 4.63 Å and none at 6.06 Å", "energy_meV_per_magnetic_atom": 0.6}]}, "ground_state": {"method": "r²SCAN", "program": "The DFT code, and the DFT code for spin–orbit coupling, in r²SCAN's locally collinear form", "energy_above_hull_meV_per_atom": 2}, "notes_on_the_results": {"notes": ["By their coarse meshes of k-points, the list's energies can be several meV off.", "The lowest orders that were compared lie within 1 meV per magnetic atom of each other, so in this method the crystal would order only below about 10 K, if at all, unless other pairs of spins couple more strongly.", "The magnetic order is undecided, since the lowest states are too close to rank with confidence. One of them has opposed spins and no net moment, and the values are for another.", "This is the lowest state found from seven collinear starts. The list's distances and energies, per Ir, are from rougher runs with fewer k-points, on the structure relaxed from parallel spins. With the full k-points, and relaxed only where that promised a gain, the best other state lies 0.1 meV per Ir higher. In the rougher runs, an opposed order at +0.8 meV per Ir has a gap in r²SCAN that is 0.13 eV wider than parallel spins'. The list leaves out further states, from +0.8 up.", "Without a U, the gap in r²SCAN of a compound with moments on an open d shell can be several times too narrow.", "The two runs' gaps are 0.73 eV with the coupling and 0.38 eV without it, and the gap that is given adds that change to the ground state's own. The spins' common axis was held where it started, and another may be lower in energy.", "With spin–orbit coupling, Ir's spin density can point many ways within each atom, and r²SCAN has no unique form for that. The run with it takes the locally collinear form, which follows the spin's direction at each point. The gap and Ir's spin can depend strongly on that choice, and on the code. The projected form, which is the DFT code's default and takes only the spin along one axis, tends to give narrower gaps, and the multicollinear form wider ones. None is known to be the most accurate.", "The integral of the spin density's size, whatever its direction, is 1.07 μB per formula unit with the coupling and 1.08 without it."]}}